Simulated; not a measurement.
{"formula": "ZrNiZn2", "space_group": "F-43m", "property": "Bader charges", "method": {"name": "r²SCAN, with Bader's analysis of the density", "program": "our DFT code", "known_error": "In our tests on over 100 crystals, our DFT code's and VASP's mean charges of an element differed by 0.01 e in the median, and by about 0.3 e at most, in perchlorates, where our DFT code's match a calculation with all the electrons."}, "notes": ["Sites are numbered by element in the order of the structure's list, and are given only where an element's atoms differ by 0.05 e or more.", "A Bader charge is not an oxidation state: in a salt it's usually smaller, and in an alloy it also counts how the atoms share the space.", "Our own script averages the atoms' charges, and gives any maximum of the density on a bond between two like atoms of a non-metal or metalloid to those atoms.", "Electrons between the atoms, as in an electride, count as an atom's unless the density has a maximum there."], "structure": {"cell": {"a": 6.172}, "sites": [["Zr", "4a", 0, 0, 0], ["Ni", "4c", 0.25, 0.25, 0.25], ["Zn", "4b", 0.5, 0.5, 0.5], ["Zn", "4d", 0.75, 0.75, 0.75]], "relaxed_in": "r²SCAN", "starting_structure": "a calculated one from the Open Quantum Materials Database"}, "values": {"mean_charges_e": {"Zr": 1.41, "Ni": -0.89, "Zn": -0.26}, "charges_of_unlike_sites_e": {"Zn1": -0.12, "Zn2": -0.4}, "mean_basin_volumes_Å3": {"Zr": 13.8, "Ni": 15.9, "Zn": 14.5}}, "ground_state": {"method": "r²SCAN", "program": "our DFT code", "energy_above_hull_meV_per_atom": 50, "magnetic_order": "none"}, "notes_on_the_results": {"notes": ["The remaining notes are on the crystal's structure and ground state.", "Another structure of this formula, one from Alexandria in space group Cmcm, lies 26 meV per atom below the crystal."]}, "run_times": {"this_property": ["Our DFT code, r²SCAN single point with Bader charges (4 atoms, 15×15×15 k-mesh): 14 s on 4 vCPUs (Intel Xeon)."]}}